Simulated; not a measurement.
{"formula": "RbTlBr4", "space_group": "Pnna", "property": "relaxed structure and formation energy", "method": {"name": "r²SCAN+rVV10", "program": "dft"}, "notes": ["A learned potential took the relaxation's first steps, and DFT finished it. No distortion of lower symmetry was looked for, except any that an order of spins or orbitals brings, so the crystal may be unstable against one.", "The values with spin–orbit coupling rest on a further run, with no atom moved. All the others leave it out.", "The hull is built from a list of measured and predicted phases of these elements, in the same method. Most of those were relaxed by a learned potential and then loosely by DFT, which in a few left the potential's cell as it was.", "Without spin–orbit coupling, which lowers free atoms of Tl, Pb, Bi and Po, the cohesive energy is too high.", "A label such as Br1 counts that element's sites, in the structure's order.", "The formation energy is relative to bcc Rb, hcp Tl and solid Br₂.", "The gap of a halide in r²SCAN+rVV10 is typically 25 to 35% too narrow, by our tests.", "With spin–orbit coupling a gap in r²SCAN+rVV10 is usually too narrow, so it needn't be nearer the real one than the gap without."], "structure": {"cell": {"a": 8.181, "b": 10.273, "c": 10.554}, "sites": [["Rb", "4d", 0.1786, 0.25, 0.25], ["Tl", "4c", 0.25, 0, 0.6802], ["Br", "8e", -0.0034, 0.5512, 0.3274], ["Br", "8e", 0.1425, 0.6912, 0.957]], "relaxed_in": "r²SCAN+rVV10", "before_relaxation": {"source": "a guess, made by putting other elements into another crystal's structure, and relaxing or resizing it with learned potentials", "space_group": "Pnna", "cell": {"a": 8.168, "b": 10.726, "c": 10.733}, "sites": [["Rb", "4d", 0.1748, 0.25, 0.25], ["Tl", "4c", 0.25, 0, 0.6836], ["Br", "8e", 0.0019, 0.5453, 0.3246], ["Br", "8e", 0.1565, 0.6891, 0.951]]}}, "values": {"formation_energy_eV_per_atom": -1.084, "energy_above_hull_meV_per_atom": 1, "cohesive_energy_eV_per_atom": 2.6, "band_gap_eV": 2.13, "gap_is_direct": true, "least_direct_gap_eV": 2.13, "density_g_per_cm3": 4.56, "volume_Å3_per_atom": 36.96, "magnetic_order": "none", "formation_energy_with_spin_orbit_eV_per_atom": -1.076, "band_gap_with_spin_orbit_eV": 2.01, "least_direct_gap_with_spin_orbit_eV": 2.01, "dimensions_of_bonding": 3, "is_polar": false, "nearest_neighbours_Å": {"Tl–Br": 2.59, "Rb–Br": 3.45}, "neighbours": {"Rb": "8 Br (2 at 3.45, 4 at 3.47 and 2 at 3.53 Å) [RbBr₈ triangular dodecahedron]", "Tl": "4 Br (2 at 2.59 and 2 at 2.60 Å) [TlBr₄ tetrahedron, angles 103 to 116°]", "Br1": "1 Tl at 2.60 Å and 2 Rb at 3.45 and 3.53 Å", "Br2": "1 Tl at 2.59 Å and 2 Rb at 3.47 Å"}, "lowest_mixture_of_other_formulas": [{"formula": "Rb3Tl2Br9", "space_group": "P2_1/c", "share_of_atoms": 0.778, "formation_energy_eV_per_atom": -1.229, "structure_is_by_analogy": true}, {"formula": "TlBr3", "space_group": "C2/m", "share_of_atoms": 0.222, "formation_energy_eV_per_atom": -0.577, "structure_is_by_analogy": true}], "energy_above_that_mixture_meV_per_atom": 1}, "notes_on_the_results": {"notes": ["Another structure of this formula, one built by analogy with a form of CsTlBr₄, in space group P2_12_12_1, lies 2 meV per atom above the crystal, which counts as a tie, and its volume is about 4% smaller.", "No moments survive from a start with parallel spins.", "The band gap is direct, at Γ."], "on_the_method": {"known_error": "On compounds with a large volume per atom in our tests, it missed measured formation enthalpies by 0.06 eV per atom and volumes by 1.7% on average. Its competing phases and elements may have used any of our builds. Put on one zero, their energies agreed within 0.13 meV per atom in nine of ten, but about one magnetic run in fifty ended in another state."}}, "run_times": {"relaxation_and_ground_state": ["The learned potential PET-MAD, first guess at the structure, which DFT may not use (24 atoms): 9 s on 4 vCPUs (Intel Xeon).", "r²SCAN+rVV10 single point (24 atoms, 3×3×3 k-mesh, spin-polarised): 21 s on 16 vCPUs (Intel Xeon).", "r²SCAN+rVV10 single point (24 atoms, 8 k-points): 18 s on 4 vCPUs (Intel Xeon).", "r²SCAN+rVV10 relaxation, 2 runs (24 atoms): 8 s (54 k-points, 2 steps) and 9 s (3×3×3 k-mesh, 6 steps) on 16 vCPUs (AMD EPYC).", "r²SCAN+rVV10 single point with band energies, 2 runs (24 atoms, 3×3×3 k-mesh): 4 s (bands at 4 k-points) and 16 s (bands at 47 k-points) on 16 vCPUs.", "r²SCAN+rVV10+SOC single point with band energies, 2 runs (24 atoms, 8 k-points): 32 s (bands at 14 k-points) and 34 s (with a search for the band edges over many further k-points) on 16 vCPUs (Intel Xeon).", "Together these used 35 vCPU-minutes."]}}